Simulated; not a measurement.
{"formula": "Ti4SiC2Sb", "space_group": "P-6m2", "property": "electric field gradients and quadrupole couplings", "method": {"name": "r²SCAN", "program": "dft", "known_error": "In our tests on 74 crystals, 83 quadrupole couplings of various elements lay typically 10% from the measured ones, and within 25% four times in five, though small ones can be far off."}, "notes": ["The gradients are for atoms at rest. Vzz is the tensor's principal value of largest size. A coupling is the size of eQVzz/h, for the isotope's tabulated quadrupole moment Q (Stone, IAEA, INDC(NDS)-0833, 2021). A site's number counts its element's sites in the structure's order.", "Spin–orbit coupling is left out, which can move the gradients at and beside Sb. In our tests it moved some heavy elements' by next to nothing, and Bi's in Bi₂Se₃ by over half."], "caution": "Some of these results are doubtful; see the notes after them.", "structure": {"cell": {"a": 3.141, "c": 12.996}, "sites": [["Ti", "2g", 0, 0, 0.3276], ["Ti", "2h", "1/3", "2/3", 0.1528], ["Si", "1a", 0, 0, 0], ["C", "2i", "2/3", "1/3", 0.2419], ["Sb", "1d", "1/3", "2/3", 0.5]], "relaxed_in": "r²SCAN", "starting_structure": "a calculated one from the Open Quantum Materials Database"}, "values": {"sites": {"Ti1": {"Vzz_1e21_V_per_m2": 2.01, "asymmetry": 0.0, "isotope": "49Ti", "quadrupole_coupling_size_MHz": 12.0, "highest_NQR_line_MHz": 2.57}, "Ti2": {"Vzz_1e21_V_per_m2": 0.63, "asymmetry": 0.0, "isotope": "49Ti", "quadrupole_coupling_size_MHz": 3.73, "highest_NQR_line_MHz": 0.8}, "Si": {"Vzz_1e21_V_per_m2": -8.41, "asymmetry": 0.0}, "C": {"Vzz_1e21_V_per_m2": 0.15, "asymmetry": 0.0}, "Sb": {"Vzz_1e21_V_per_m2": -26.5, "asymmetry": 0.0, "Vzz_axis": "along c", "isotope": "121Sb", "quadrupole_coupling_size_MHz": 348, "highest_NQR_line_MHz": 104}}}, "ground_state": {"method": "r²SCAN", "program": "dft", "energy_above_hull_meV_per_atom": 49, "magnetic_order": "none"}, "notes_on_the_results": {"notes": ["By Löwdin's projections, Sb's p orbital along the axis of Vzz holds 1.40 electrons, and the two across it 1.09 each on average. These counts move charge from anions to cations, so they compare only between sites with like neighbours, and to about 0.03 electron. In our tests such counts followed large changes of a gradient, but not always those of about 10%.", "At Ti1, Ti2, Si and C, a coarser mesh of k-points may change the gradient by up to a quarter, or by 0.04 × 10²¹ V/m² where it is small."]}, "run_times": {"this_property": ["r²SCAN single point with electric field gradients (8 atoms, 4,732 k-points): 15 s on 16 vCPUs (AMD EPYC).", "r²SCAN single point with electric field gradients (8 atoms, 2,000 k-points): 22 s on 4 vCPUs (AMD EPYC).", "r²SCAN single point (8 atoms, 1,024 k-points): 21 s on 4 vCPUs (AMD EPYC).", "Together these used 6.9 vCPU-minutes."]}}